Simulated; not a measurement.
{"formula": "RbK2PuBr6", "space_group": "P2_1/c", "property": "effective masses", "method": {"name": "r²SCAN+rVV10 without spin–orbit coupling or phonons, as the bare bands' conductivity masses, averaged over each edge's carriers at 300 K", "program": "The DFT code and BoltzTraP2 26.3.1"}, "notes": ["A carrier's mass is the harmonic mean over directions.", "The distance to the next band is the least at one k-point, among the states within 0.1 eV of the edge.", "A density-of-states mass is that of one band with both spins which would hold as many carriers.", "Spin–orbit coupling splits a degenerate valence top, and can make the holes' density-of-states mass lighter.", "The moments are held in their order, which a real crystal may have lost at 300 K. Another order, even of nearly the same energy, can halve or double a heavy mass.", "Values are capped at 50 mₑ. A heavier mass is only rough, and the interpolation's noise can make it far too light.", "In reality an actinide's 5f bands are much changed by spin–orbit coupling and by correlation, which are left out, so the figures for any edge that is made of them are only a rough guide.", "Coordinates of k are in the reciprocal axes of the conventional cell.", "The remaining notes are on the crystal's structure and ground state.", "A partly filled 5f shell has several states in r²SCAN, and a calculation can end in one that is up to 0.1 eV per atom above the lowest, with another gap and another ranking of the magnetic orders.", "r²SCAN puts the filled 5f levels of plutonium too high and the empty ones too low, so the real gap may be much wider than r²SCAN's, as it was by 1.5 to 2 eV in our tests of three dioxides.", "With spin–orbit coupling a gap in r²SCAN+rVV10 is usually too narrow, so it needn't be nearer the real one than the gap without.", "r²SCAN+rVV10 can choose the wrong magnetic order, or give one to a crystal that really has none."], "caution": "Some of these results are doubtful; see the notes after them.", "values": {"electron_mass_mₑ": "over 50", "electron_masses_by_direction_mₑ": {"at 14° from the normal to the ab plane": "over 50", "at 14° from a": "over 50", "along b": "over 50"}, "electron_density_of_states_mass_mₑ": 24, "effective_density_of_conduction_states_at_300_K_per_cm3": 2.9e+21, "conduction_bottom_at": "zone-boundary point k = (0.5, 0, −1)", "distance_to_the_next_conduction_band_of_its_spin_eV": 0.0, "distance_to_the_conduction_bottom_of_the_other_spin_eV": 1.66, "hole_mass_mₑ": "over 50", "hole_masses_by_direction_mₑ": {"at 6° from a": "over 50", "across that direction": "over 50"}, "hole_density_of_states_mass_mₑ": 22, "effective_density_of_valence_states_at_300_K_per_cm3": 2.6e+21, "valence_top_at": "Γ", "distance_to_the_next_valence_band_of_its_spin_eV": 0.0, "distance_to_the_valence_top_of_the_other_spin_eV": 1.85}, "structure": {"cell": {"a": 7.707, "b": 8.592, "c": 13.951, "beta": 127.44}, "sites": [["Rb", "2a", 0, 0, 0], ["K", "4e", 0.2765, 0.0914, 0.7384], ["Pu", "2d", 0.5, 0, 0.5], ["Br", "4e", 0.1072, 0.0774, 0.267], ["Br", "4e", 0.2517, 0.6653, 0.0568], ["Br", "4e", 0.4395, 0.2167, 0.0896]], "relaxed_in": "r²SCAN+rVV10", "starting_structure": "a calculated one from the Alexandria database"}, "ground_state": {"method": "r²SCAN+rVV10", "program": "dft", "energy_above_hull_meV_per_atom": 43, "magnetic_order": "ferromagnetic", "kind_of_order_is_decided_in_this_method": false}, "notes_on_the_results": {"notes": ["Electrons, whose edge lies at the zone-boundary point k = (0.5, 0, −1): 130 mₑ at 14° from the normal to the ab plane, 180 at 14° from a and 250 along b, with a harmonic mean of 170. Their density-of-states mass, that of one band with both spins which would hold as many carriers as all their valleys do, is 23.9 mₑ. Two bands of one spin meet at the edge, to within 5 meV. The other spin's edge lies about 1.66 eV higher.", "The valence band comes within 0.02 eV of its top at the zone-boundary point k = (0.5, 0, −1) too.", "Holes, whose edge lies at Γ: 40000 mₑ at 6° from a and over 100000 across that direction, with a harmonic mean of 74000. Their band comes within 0.02 eV of that edge at the zone-boundary point k = (0.5, 0, −1), where the gap counts as direct. Their density-of-states mass, that of one band with both spins which would hold as many carriers as all their valleys do, is 22.3 mₑ. Two bands of one spin meet at the edge, to within 5 meV. The other spin's edge lies about 1.85 eV lower.", "HSE06 puts a band edge in another valley, so the masses may differ from these.", "The gap of these bands, 1.14 eV, is well under HSE06's, 3.60, so their edges may be other states than the real ones, or have other shapes.", "The interpolation failed our checks on a uniform k-mesh of 72 points, so these masses are from one of 200, with any finer points near the band edges.", "The remaining notes are on the crystal's structure and ground state.", "The ground state's moments on plutonium are the spins alone, without the orbital moments that spin–orbit coupling brings. The real moments on plutonium, and their order, may be quite different, or they may vanish.", "The magnetic order is undecided, since the lowest states are too close to rank with confidence. The spins lie 7.7 Å or more apart and hardly couple, so they would be paramagnetic at all but the lowest temperatures."], "on_the_method": {"known_error": "We have no test on magnets or on bands as narrow as its electrons' and holes', whose masses depend strongly on the functional, and whose real carriers often hop as small polarons."}}, "run_times": {"this_property": ["r²SCAN+rVV10 single point with band energies, 10 runs (20 atoms, 64 k-points, spin-polarised): from 93 s (bands at 2 k-points) to 12 min (bands at 320 k-points) on 16 vCPUs, summing to 53 min.", "BoltzTraP2, band interpolation and Boltzmann transport, 2 runs (20 atoms, 10 bands): 4 s (26 irreducible k-points) and 4 s (75 irreducible k-points) on 4 vCPUs (AMD EPYC).", "Together these used 14 vCPU-hours."]}}